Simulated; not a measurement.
{"formula": "NdCuW2O8", "space_group": "P-1", "property": "Seebeck coefficient against doping and temperature", "of": {"carriers": "electrons"}, "method": {"name": "Boltzmann equation at a constant relaxation time, on r²SCAN's bands with spin–orbit coupling", "program": "VASP 6.6.1 and BoltzTraP2 26.3.1", "known_error": "In our only tests with gaps over 1 eV in r²SCAN, on three oxides and TiCoSb, whose gaps reach 2.2 eV, it fell short of all 14 measured coefficients, typically by a third."}, "notes": ["The bands are VASP's, with its own PAW files, since our DFT code can't give spin–orbit coupling with the PAW files that we made to hold 4f in the core. So their gap without the coupling can differ from the ground state's.", "BoltzTraP2 interpolated the bands from 244 k-points that symmetry leaves distinct, and misses further points near the edges by about 1 meV.", "Each mass is that of one parabolic band with as many electrons and the same conductivity or Seebeck coefficient. Those are of the electrons alone, and count the undoped crystal's own among them.", "The values without an axis are for grains of all orientations side by side. In so low a symmetry the axes are the conductivity's principal ones, which are found anew at each doping and temperature.", "While one sign of carrier conducts, the coefficient depends on how the relaxation time changes with energy, and not on its length. The second set of values has scattering in proportion to the density of states, which in doped crystals missed measurements by more, nearly always falling short, and sometimes had the wrong sign.", "The highest power factor is sought among the dopings of 10¹⁷ to 10²¹ per cm³ that give the coefficient the carriers' own sign, and leave the Fermi level within 0.5 eV of the gap.", "Doping only moves the Fermi level in the static crystal's bands, which is crude at 10²¹ per cm³. Phonon drag and polarons are left out, and whether the crystal can be so doped or so heated isn't calculated.", "The remaining notes are on the crystal's structure and ground state.", "Nd is calculated as trivalent, with its 4f electrons held in the core, so their moment and levels are left out. Its PAW file is pslibrary's, regenerated with an added f projector that was set by agreement with VASP.", "r²SCAN binds monovalent Cu in oxides too weakly against divalent Cu and the metal, by about 0.1 eV for each Cu atom in our test against measurement. So it makes Cu₂O unstable against CuO and Cu, though the real one is stable.", "r²SCAN puts Cu's and Ag's filled d levels too high, so such a compound's gap is typically 0.8 to 1.5 eV too narrow, and can close.", "The ground state's values with spin–orbit coupling are our DFT code's without it, plus the changes that VASP finds in r²SCAN, since our DFT code can't add it with our PAW files that hold 4f electrons in the core."], "values": {"net_doping_per_cm3": [1e+18, 1e+19, 1e+20, 1e+21], "seebeck_coefficient_microvolt_per_K": {"300 K": [-614, -416, -222, -67], "600 K": [-693, -495, -298, -117], "900 K": [-730, -538, -340, -149]}, "seebeck_coefficient_with_scattering_by_density_of_states_microvolt_per_K": {"300 K": [-576, -378, -187, -31], "600 K": [-648, -450, -253, -68], "900 K": [-686, -491, -293, -99]}, "seebeck_coefficient_by_axis_microvolt_per_K": {"best conducting": {"300 K": [-610, -412, -218, -62], "600 K": [-687, -489, -292, -113], "900 K": [-724, -532, -335, -145]}, "second": {"300 K": [-616, -418, -223, -67], "600 K": [-694, -496, -299, -114], "900 K": [-730, -535, -337, -143]}, "third": {"300 K": [-632, -435, -242, -81], "600 K": [-719, -520, -324, -140], "900 K": [-748, -567, -369, -178]}}, "conductivity_over_relaxation_time_1e18_per_ohm_m_s": {"300 K": [0.017, 0.17, 1.7, 14], "600 K": [0.014, 0.14, 1.4, 12], "900 K": [0.012, 0.12, 1.1, 9.7]}, "conductivity_over_relaxation_time_by_axis_1e18_per_ohm_m_s": {"best conducting": {"300 K": [0.026, 0.26, 2.6, 20], "600 K": [0.022, 0.22, 2.1, 17], "900 K": [0.017, 0.17, 1.6, 14]}, "second": {"300 K": [0.019, 0.19, 1.9, 16], "600 K": [0.017, 0.17, 1.6, 14], "900 K": [0.013, 0.13, 1.3, 11]}, "third": {"300 K": [0.005, 0.05, 0.51, 5.5], "600 K": [0.0051, 0.051, 0.51, 5.0], "900 K": [0.0048, 0.047, 0.46, 4.3]}}, "undoped_seebeck_coefficient_microvolt_per_K": {"900 K": -552}, "undoped_seebeck_coefficient_with_scattering_by_density_of_states_microvolt_per_K": {"900 K": -710}, "undoped_seebeck_coefficient_by_axis_microvolt_per_K": {"best conducting": {"900 K": -520}, "second": {"900 K": -799}, "third": {"900 K": -184}}, "undoped_conductivity_over_relaxation_time_1e18_per_ohm_m_s": {"900 K": 0.0016}, "undoped_conductivity_over_relaxation_time_by_axis_1e18_per_ohm_m_s": {"best conducting": {"900 K": 0.0024}, "second": {"900 K": 0.0016}, "third": {"900 K": 0.00087}}, "undoped_carriers_of_each_sign_per_cm3": {"900 K": 1.1e+17}, "fermi_level_above_the_conduction_band_bottom_eV": {"300 K": [-0.12, -0.06, 0.0, 0.12], "600 K": [-0.3, -0.18, -0.06, 0.1], "900 K": [-0.51, -0.33, -0.15, 0.06]}, "conductivity_mass_in_electron_masses": {"300 K": [1.7, 1.7, 1.7, 2.0], "600 K": [1.9, 1.9, 2.0, 2.3], "900 K": [2.4, 2.4, 2.5, 2.9]}, "seebeck_mass_in_electron_masses": {"300 K": [2.6, 2.5, 2.5, 2.3], "600 K": [2.4, 2.4, 2.3, 2.2], "900 K": [2.2, 2.2, 2.2, 2.0]}, "highest_power_factor_over_relaxation_time_1e10_W_per_m_K2_s": {"300 K": 9.2, "600 K": 19, "900 K": 23}, "doping_at_that_power_factor_per_cm3": {"300 K": 2e+20, "600 K": 5e+20, "900 K": 7e+20}, "seebeck_coefficient_at_that_power_factor_microvolt_per_K": {"300 K": -156, "600 K": -167, "900 K": -183}, "gap_of_these_bands_eV": 1.42}, "structure": {"cell": {"a": 4.984, "b": 6.048, "c": 6.256, "alpha": 109.22, "beta": 92.51, "gamma": 111.18}, "sites": [["Nd", "1a", 0, 0, 0], ["Cu", "1f", 0.5, 0, 0.5], ["W", "2i", 0.2435, 0.4772, 0.6652], ["O", "2i", 0.0266, 0.6879, 0.66], ["O", "2i", 0.0126, 0.2579, 0.7756], ["O", "2i", 0.4641, 0.2976, 0.5224], ["O", "2i", 0.5068, 0.2759, 0.0836]], "relaxed_in": "r²SCAN", "starting_structure": "a calculated one from the Materials Project"}, "ground_state": {"method": "r²SCAN", "program": "our DFT code", "energy_above_hull_meV_per_atom": 35, "magnetic_order_without_4f_moments": "none"}, "notes_on_the_results": {"notes": ["The bands have a gap of 1.42 eV, against a gap of 1.46 eV without spin–orbit coupling. The 4f electrons of Nd are held in the core. That leaves out their moments, which would scatter the carriers, and their levels, which may lie in the gap and trap them.", "Within 0.3 eV of their bottom, the conduction bands have minima at the zone-boundary point k = (0, 0.5, −0.5) (one valley). Here k is in the reciprocal axes of the conventional cell. Valleys with a barrier of under 15 meV between them count as one.", "The undoped values hang on the gap, and the coefficient above all on the assumption that electrons and holes have the same relaxation time. At 300 and 600 K the gap is too wide for the sums to give them."]}, "run_times": {"this_property": ["VASP, r²SCAN single point (12 atoms, 36 k-points, light settings): 1.7 min on 4 vCPUs (AMD EPYC).", "VASP, r²SCAN single point (12 atoms, 150 k-points): 2.3 min on 16 vCPUs (Intel Xeon).", "VASP, r²SCAN single point with band energies (12 atoms, 64 k-points, bands at 344 k-points): 6.0 min on 16 vCPUs (Intel Xeon).", "VASP, r²SCAN+SOC single point with band energies, 2 runs (12 atoms, 64 k-points): 22 min (bands at 122 k-points) and 31 min (bands at 162 k-points) on 16 vCPUs.", "BoltzTraP2, band interpolation and Boltzmann transport (12 atoms, 10 bands, 244 irreducible k-points): 5 s on 4 vCPUs (AMD EPYC).", "BoltzTraP2, band interpolation and search for valleys (12 atoms, 10 bands, 244 irreducible k-points): 3 s on 4 vCPUs (AMD EPYC).", "Together these used 16 vCPU-hours."]}}